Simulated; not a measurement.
{"formula": "LiClO2", "space_group": "P4_2/ncm", "property": "refractive index and optical absorption", "method": {"name": "r²SCAN+rVV10 by independent particles, moved to HSE06's gap, without excitons, local fields, phonons or spin–orbit coupling", "program": "dft", "known_error": "In our tests on 54 crystals with direct gaps over 1.2 eV, it missed the refractive index measured below the gap by 3% on average, while Abbe numbers were about a quarter too high, and absorption near the edge was often only half the measured."}, "notes": ["Local fields would lower the index and the absorption most for light polarised perpendicular to its layers. In our tests on four layered semiconductors, that index less the one within the layers was 0.2 to 0.6 too high, so a large birefringence may be half the real one, and a small one many times too small or of the wrong sign.", "The remaining notes are on the crystal's structure and ground state.", "The gap in r²SCAN+rVV10 is typically 20 to 30% too narrow, by our tests."], "structure": {"origin_choice": 2, "cell": {"a": 4.737, "c": 9.741}, "sites": [["Li", "4b", 0.75, 0.25, 0.75], ["Cl", "4e", 0.25, 0.25, 0.0624], ["O", "8i", 0.0575, 0.0575, 0.1564]], "relaxed_in": "r²SCAN+rVV10", "starting_structure": "a measured one from the Crystallography Open Database"}, "values": {"refractive_index_at_long_wavelengths": 1.66, "electronic_permittivity": 2.77, "refractive_index_at_589_nm": 1.68, "refractive_index_at_589_nm_by_polarisation": {"across c": 1.71, "along c": 1.63}, "birefringence_at_long_wavelengths": 0.069, "birefringence_at_589_nm": 0.074, "abbe_number": 46, "onset_of_direct_absorption_at_1_per_μm_eV": 5.31, "onset_above_band_gap_eV": 0.92, "onset_of_direct_absorption_at_10_per_μm_eV": 7.32, "direct_absorption_at_589_nm_per_μm": 0, "efficiency_of_an_ideal_solar_cell_0.5_μm_thick_by_direct_absorption_percent": 0.0}, "ground_state": {"method": "r²SCAN+rVV10", "program": "dft", "energy_above_hull_meV_per_atom": 251, "magnetic_order": "none"}, "notes_on_the_results": {"notes": ["Every transition is moved up by 1.44 eV, which makes the least direct gap 4.39 eV, as in HSE06. That is also its band gap.", "The transition across r²SCAN+rVV10's least direct gap, at Γ, is forbidden or nearly so: its Kane energy 2|p|²/m is under 0.01 eV. The first transition at that point whose mean Kane energy is 1 eV or more lies 2.47 eV higher.", "Direct absorption that is under 1 per μm, but can still matter in a thick piece, begins at the least direct gap of 4.39 eV.", "The polarisations' onsets lie close together: their spread, from where one reaches 1 per μm to where all do, is 0.06 eV.", "Up to 11 eV, the mean ε₂, smoothed by 0.1 eV, has peaks of 0.35 at 5.9 eV, 5.5 at 7.8 eV and 3.9 at 8.8 eV.", "The onsets share the error of HSE06's gap. In our tests on crystals other than halides to which it gave 4 to 6 eV, HSE06 missed 14 measured band gaps by 0.4 eV on average, nearly always too narrow, and 28 edges of absorption by as much, either way."]}, "run_times": {"this_property": ["HSE06 single point with band energies (16 atoms, 75 k-points, bands at 5 k-points): 14 s on 16 vCPUs (AMD EPYC).", "r²SCAN+rVV10 single point with independent-particle optics (16 atoms, 72 k-points, 92 bands, k·p interpolation between the k-points): 38 s on 4 vCPUs (AMD EPYC).", "r²SCAN+rVV10 single point with independent-particle optics (16 atoms, 72 k-points, 1 k-point for the optics, 26 empty bands): 18 s on 4 vCPUs (AMD EPYC).", "Together these used 7.5 vCPU-minutes."]}}